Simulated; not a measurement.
{"material": "amorphous Al₅₅Si₄₅ oxynitride with 6% N", "family": "silicate glasses and oxynitrides", "design": {"base": "Al", "second": "Si", "second_percent": 45, "third": null, "third_percent": 0, "fourth": null, "fourth_percent": 0, "nitrogen": 6}, "nominal_atomic_percent": {"Al": 20.56, "N": 3.76, "O": 58.86, "Si": 16.82}, "method": "One cell of this glass, which learned potentials quenched from the melt and DFT then relaxed. One cell's values scatter about the glass's. Springs kept the hot anions from pairing. So fast a quench leaves more disorder than a real glass has, and the composition may really crystallise or unmix. VASP then calculated the cells in r²SCAN+rVV10 at one k-point, without spin. A learned potential proposes how the ions follow a strain or a field, and directions in which it slides are pinned. That can leave one cell's modulus a fifth too high. The moduli are Voigt's averages, an upper bound. Neighbours are counted within 1.32 times the cation's usual distance to its three nearest anions, and their means are over the cations. The mean bond length averages each kind of bond's median. The formation energy is from the elements' crystals and molecules, with no correction. The electrons' responses are plain r²SCAN's. The spectrum is of independent electrons on a finer mesh, with the empty bands raised by HSE06's shift. Tauc's line is fitted where α is 30,000 to 200,000 per cm, and no gap is given where it ends well below the cells' lowest transitions. The index is at 633 nm, from ε∞ in a finite field, with that spectrum's dispersion.", "check_against_measurements": {"summary": "Against measurements on dense films and bulk glasses of oxides and oxynitrides, this method's mean error, and its root-mean-square error in a change, were: density 1% low and 5% (45 cases); Young's modulus 18% low and 21% (29 cases); index 1% high and 3% (34 cases); dielectric constant κ 3% low and 37% (76 cases); Tauc gap 13% low and 23% (31 cases, and 1 with no value). Over amorphous materials of all sorts, they were 1% high and 2% for 50 bond lengths, and 1% high and 13% for 53 coordination numbers. No formation energy or thermal conductivity was compared.", "properties": {"density": {"bar": "met", "least_change_taken_as_resolved": "12%"}, "Young's modulus": {"bar": "missed, with an error in a change of 21% (23% among films), against a bar of 11% and 64% for predicting no change", "least_change_taken_as_resolved": "26%"}, "refractive index": {"bar": "missed, with an error in a change of 4.1% among films, against a bar of 3.5% and 19% for predicting no change", "least_change_taken_as_resolved": "7%"}, "dielectric constant κ": {"bar": "missed, with an error in a change of 37% (45% among films), against a bar of 15% and 90% for predicting no change", "least_change_taken_as_resolved": "45%"}, "Tauc gap": {"bar": "missed, with an error in a change of 23%, against a bar of 9% and 39% for predicting no change", "least_change_taken_as_resolved": "26%"}, "mean bond length": {"bar": "missed, with an error in a change of 2.7% among films, against a bar of 2% and 22% for predicting no change", "least_change_taken_as_resolved": "4%"}, "mean coordination number": {"bar": "missed, with an error in a change of 13% (15% among films), against a bar of 10% and 69% for predicting no change", "least_change_taken_as_resolved": "17%"}}}, "atoms_in_the_cell": {"Al": 20, "N": 4, "O": 58, "Si": 17}, "density_g_per_cm3": 2.672, "youngs_modulus_gpa": 100.595, "mean_coordination": 4.135, "mean_bond_length_angstrom": 1.721, "formation_energy_ev_per_atom": -2.917, "static_dielectric_constant": 5.908, "refractive_index": 1.6, "tauc_gap_ev": 5.833, "bulk_modulus_gpa": 71.031, "shear_modulus_gpa": 39.793, "electronic_dielectric_constant": 2.525, "hse06_gap_between_levels_at_gamma_ev": 4.803, "failures": [], "structure_from_the_learned_potential": {"cubic_cell_side_angstrom": 10.753, "positions_angstrom": {"Al": [[6.841, 5.441, 2.071], [7.104, 9.582, 10.204], [7.041, 1.502, 8.356], [3.91, 7.309, 4.153], [0.041, 7.69, 2.525], [9.719, 4.327, 9.573], [8.685, 8.831, 7.022], [1.856, 5.8, 2.269], [8.517, 1.434, 10.518], [3.246, 7.235, 8.7], [6.986, 6.348, 4.43], [0.517, 4.083, 6.755], [7.37, 0.723, 2.94], [0.332, 1.826, 5.205], [2.152, 1.686, 8.13], [8.775, 5.693, 7.003], [4.499, 4.558, 2.796], [6.429, 7.315, 8.735], [10.187, 5.228, 4.523], [1.377, 8.385, 0.007]], "N": [[6.116, 4.848, 3.798], [3.466, 5.666, 9.662], [7.234, 7.139, 2.826], [5.318, 4.748, 1.21]], "O": [[3.413, 0.633, 2.974], [1.502, 1.818, 0.498], [4.311, 9.945, 1.017], [4.773, 7.372, 7.749], [3.397, 5.909, 3.145], [10.421, 0.772, 6.509], [5.567, 8.859, 9.674], [3.938, 8.795, 3.346], [1.252, 2.54, 6.916], [9.866, 0.476, 0.158], [0.015, 8.026, 9.796], [0.299, 6.003, 3.203], [2.942, 2.978, 8.986], [3.003, 8.479, 9.933], [1.441, 7.322, 1.435], [0.719, 0.763, 8.969], [10.48, 3.149, 1.853], [4.586, 4.506, 7.521], [9.054, 9.267, 5.45], [7.159, 9.333, 1.106], [5.534, 7.269, 5.154], [9.134, 5.898, 9.917], [7.105, 0.556, 9.902], [4.614, 9.522, 6.197], [6.145, 6.069, 9.866], [1.373, 10.005, 0.512], [6.922, 8.345, 7.158], [8.89, 1.648, 8.572], [8.324, 4.517, 2.188], [6.649, 3.163, 8.585], [8.597, 5.841, 5.209], [0.379, 5.874, 5.962], [0.149, 8.926, 3.693], [7.948, 8.146, 9.532], [9.322, 7.254, 7.671], [7.069, 2.111, 3.968], [1.836, 7.485, 7.737], [10.173, 0.756, 4.07], [5.877, 10.647, 3.031], [4.544, 7.258, 0.79], [2.108, 4.22, 1.617], [9.275, 9.928, 8.215], [6.025, 0.617, 7.318], [7.056, 5.585, 7.441], [3.329, 0.475, 7.774], [2.802, 6.935, 5.417], [2.102, 4.977, 7.351], [9.801, 4.43, 7.768], [4.444, 3.019, 3.806], [4.232, 1.219, 5.457], [8.421, 9.913, 3.123], [8.753, 3.228, 10.619], [0.536, 4.035, 10.214], [8.1, 1.746, 1.612], [1.898, 2.136, 4.415], [6.351, 3.419, 6.042], [10.464, 3.603, 5.155], [9.416, 7.999, 1.565]], "Si": [[7.998, 8.491, 2.171], [4.828, 5.798, 0.003], [9.771, 9.966, 4.179], [4.399, 8.685, 0.072], [3.286, 4.444, 8.5], [3.385, 1.7, 4.169], [6.117, 3.277, 4.454], [1.8, 6.461, 6.529], [5.423, 8.203, 6.495], [4.418, 10.157, 2.645], [6.151, 4.18, 7.466], [1.016, 3.326, 0.826], [8.901, 3.208, 1.539], [0.684, 0.541, 10.705], [4.548, 0.32, 6.752], [9.407, 7.365, 9.39], [10.024, 0.581, 8.006]]}}, "structure_relaxed_by_dft": {"cubic_cell_side_angstrom": 10.753, "positions_angstrom": {"Al": [[6.833, 5.439, 2.077], [7.114, 9.584, 10.198], [7.047, 1.503, 8.35], [3.919, 7.298, 4.15], [0.048, 7.697, 2.527], [9.711, 4.316, 9.567], [8.687, 8.834, 7.032], [1.857, 5.804, 2.271], [8.511, 1.431, 10.53], [3.248, 7.237, 8.696], [6.988, 6.351, 4.43], [0.516, 4.089, 6.755], [7.376, 0.717, 2.954], [0.327, 1.839, 5.204], [2.15, 1.686, 8.123], [8.77, 5.692, 7.004], [4.492, 4.551, 2.792], [6.435, 7.313, 8.732], [10.182, 5.231, 4.52], [1.391, 8.379, 0.005]], "N": [[6.109, 4.852, 3.803], [3.458, 5.67, 9.668], [7.221, 7.139, 2.823], [5.318, 4.754, 1.214]], "O": [[3.414, 0.629, 2.98], [1.505, 1.815, 0.507], [4.316, 9.951, 1.019], [4.774, 7.378, 7.751], [3.399, 5.909, 3.142], [10.437, 0.768, 6.506], [5.58, 8.863, 9.668], [3.936, 8.789, 3.349], [1.257, 2.547, 6.906], [9.868, 0.478, 0.154], [0.029, 8.007, 9.795], [0.298, 6.01, 3.205], [2.93, 2.977, 8.985], [3.013, 8.475, 9.934], [1.445, 7.327, 1.438], [0.722, 0.77, 8.97], [10.477, 3.144, 1.86], [4.58, 4.507, 7.525], [9.048, 9.282, 5.461], [7.173, 9.339, 1.1], [5.533, 7.26, 5.154], [9.13, 5.889, 9.916], [7.109, 0.556, 9.892], [4.621, 9.524, 6.187], [6.144, 6.067, 9.854], [1.376, 9.997, 0.509], [6.929, 8.339, 7.153], [8.894, 1.655, 8.564], [8.317, 4.514, 2.193], [6.65, 3.163, 8.589], [8.596, 5.844, 5.21], [0.382, 5.872, 5.955], [0.148, 8.933, 3.701], [7.954, 8.144, 9.529], [9.323, 7.252, 7.669], [7.066, 2.112, 3.969], [1.841, 7.5, 7.733], [10.148, 0.775, 4.071], [5.882, 10.638, 3.043], [4.561, 7.267, 0.784], [2.103, 4.225, 1.616], [9.282, 9.929, 8.225], [6.035, 0.617, 7.305], [7.054, 5.589, 7.443], [3.332, 0.472, 7.776], [2.81, 6.933, 5.418], [2.095, 4.986, 7.36], [9.796, 4.431, 7.765], [4.437, 3.019, 3.804], [4.232, 1.227, 5.458], [8.417, 9.908, 3.128], [8.754, 3.221, 10.624], [0.526, 4.024, 10.214], [8.099, 1.735, 1.619], [1.891, 2.137, 4.41], [6.346, 3.417, 6.048], [10.456, 3.607, 5.154], [9.42, 8.001, 1.569]], "Si": [[7.995, 8.487, 2.173], [4.832, 5.797, 0.001], [9.765, 9.976, 4.184], [4.409, 8.693, 0.068], [3.279, 4.446, 8.51], [3.384, 1.706, 4.169], [6.114, 3.282, 4.457], [1.8, 6.467, 6.529], [5.425, 8.201, 6.492], [4.421, 10.153, 2.65], [6.147, 4.184, 7.47], [1.012, 3.321, 0.831], [8.896, 3.203, 1.546], [0.688, 0.539, 10.706], [4.551, 0.318, 6.75], [9.412, 7.358, 9.389], [10.032, 0.584, 8.005]]}}, "run_times": ["melt and quench on the learned potential PET-MAD-S 1.6, 6 runs (99 to 104 atoms): 7,031 to 8,059 s each on 4 vCPUs (AMD EPYC).", "r²SCAN+rVV10 relaxation in VASP, 6 runs (99 to 104 atoms): 172 to 389 s each on 16 vCPUs (AMD EPYC, Intel Xeon).", "r²SCAN response to a field in VASP, 4 runs (99 to 104 atoms): 761 to 1,261 s each on 16 vCPUs (AMD EPYC, Intel Xeon).", "r²SCAN+rVV10 force constants in VASP, 4 runs (99 to 104 atoms): 368 to 844 s each on 16 vCPUs (AMD EPYC, Intel Xeon).", "r²SCAN+rVV10 elastic constants in VASP, 6 runs (99 to 104 atoms): 587 to 1,100 s each on 16 vCPUs (AMD EPYC, Intel Xeon).", "HSE06 levels in VASP, 4 runs (99 to 104 atoms): 102 to 141 s each on 16 vCPUs (AMD EPYC, Intel Xeon).", "r²SCAN optical spectrum in VASP, 4 runs (99 to 104 atoms): 335 to 891 s each on 16 vCPUs (AMD EPYC, Intel Xeon).", "r²SCAN response to a field in VASP (again, by damped steps, as the Born charges had missed their sum rule) (102 atoms): 1,218 s on 16 vCPUs (AMD EPYC)."]}